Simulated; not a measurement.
{"property": "binding energies and charge levels of a defect pair", "host": "wurtzite GaN", "formula": "GaN", "space_group": "P6_3mc", "defect": "Sc on a site of Ga next to Zn on a site of Ga", "symbol": "Sc_Ga–Zn_Ga", "method": "The defects' values and the gaps are calculated by DFT, and not measured. The main ones are the hybrid HSE06's, with r²SCAN's beside them where those were obtained. The program is the DFT code, a plane-wave PAW code, at 420 eV, with one mean-value k-point in each supercell. In every functional the cell is held at r²SCAN's lattice, and the host's sites and the distances between them are r²SCAN's. At each charge r²SCAN relaxed many starts in the small cell (sites, bonds made or broken, spins and random moves), and the best of those in the main cell. HSE06 then relaxed the best few at the charges that might be stable, with further starts where a carrier might settle on one atom. Charged cells have Kumagai and Oba's correction (Phys. Rev. B 89, 195205), by our own code, with the static permittivity. Band edges are the perfect crystal's in the same functional, a hybrid's from a coarse mesh plus r²SCAN's change to a fine one, and they aren't shifted to the measured gap. As a check of the size, r²SCAN's lowest structures were relaxed again in the large cell. There is no spin–orbit coupling, dispersion term or vibrational energy. Each run's spin is collinear and fixed. Open shells with no net spin were tried only on dangling bonds in a covalent crystal, or where some moments had turned over by themselves. Holes on separate anions were mostly tried only with parallel spins, so their net spin is undecided.", "known_error": "Against 60 measured levels of pairs, most of them in Si and none a deep one in an oxide, this method's HSE06 missed by 0.09 eV on average and by at most 0.42, so close levels or spins may be in the wrong order, and 14 of the 60 came out metastable or at or beyond a band's edge. Against 18 measured binding energies HSE06 missed by 0.21 eV on average and by at most 0.74, nearly always binding too strongly. Other functionals' values weren't checked against measurements. Levels in wide-gap oxides and nitrides are probably less sure, since they move with the share of exact exchange. The large cell moved about 95% of r²SCAN's levels and bindings by 0.09 eV or less, though it tends to move a layered host's further. Searching 61 defects again, with three times the random moves, found a lower state in HSE06 for 5 of them, by 0.2 to 0.5 eV, and at 7 of 183 stable charges.", "definitions": "The two parts are nearest neighbours of their kinds of site, and an interstitial lies beside its partner or on an atom beside it. A binding energy is the separate parts' energy less the pair's, so it's positive where they attract. At a fixed charge the parts share it in the cheapest way that their counted states allow, which may leave a hole (h⁺) or an electron (e⁻) to the crystal. At a given Fermi level each has its own stable charge, and electrons come and go at that level. A neutral defect is the lowest of its neutral state and its charged ones with their carriers given to the crystal, at the band's edge or self-trapped. Each charge has the lowest sites, shape and spin that were found for it, so a level may join states on unlike sites. Levels are thermodynamic. Stable charges, structures and unlabelled values are HSE06's. A level at or just beyond an edge is of a localised state, and may lie inside the real gap, above all where HSE06's is too narrow. Another functional's values are for the same charges, from its own valence band, and may lie outside its own gap. They're left out where no such state was obtained in it, or its lowest isn't counted. A state isn't counted if a carrier has over 30% of its weight spread on the far half of the atoms, so shallow, hydrogen-like levels are missing, and such a donor or acceptor shows as charged across the gap. Nor is one in which the host breaks down at an extreme charge, by joining its anions with more holes than the parts bring or by further atoms leaving their sites, though most that have a milder charge's shape do count, as do most pairs with v_O at +2. Such states weren't searched in full. A state's energy is its cell's less the perfect cell's, with its electrons exchanged at the valence band's top and no reservoir for its atoms. Its nearest atoms are in Å from its middle. An atom's moment is the spin in its share of the cell, which can be a neighbour's dangling bond's. A small v is a vacancy.", "notes_with_values_in_HSE06_unless_they_name_another_method": [], "band_gap_eV": {"HSE06": 3.2, "r2SCAN": 2.35}, "binding_energies": {"at_fixed_charge": [{"reaction": "Sc_Ga(0) + Zn_Ga(0) → Sc_Ga–Zn_Ga(0)", "binding_eV": {"HSE06": 0.03, "r2SCAN": 0.01, "r2SCAN_in_the_large_cell": 0.02}}, {"reaction": "Sc_Ga(0) + Zn_Ga(-1) → Sc_Ga–Zn_Ga(-1)", "binding_eV": {"HSE06": 0.03, "r2SCAN": 0.04, "r2SCAN_in_the_large_cell": 0.03}}], "by_fermi_level_in_HSE06": [{"fermi_level": "the valence band's top", "reaction": "Sc_Ga(0) + Zn_Ga(0) → Sc_Ga–Zn_Ga(0)", "binding_eV": {"HSE06": 0.03}}, {"fermi_level": "mid-gap", "reaction": "Sc_Ga(0) + Zn_Ga(-1) → Sc_Ga–Zn_Ga(-1)", "binding_eV": {"HSE06": 0.03}}, {"fermi_level": "the conduction band's bottom", "reaction": "Sc_Ga(0) + Zn_Ga(-1) → Sc_Ga–Zn_Ga(-1)", "binding_eV": {"HSE06": 0.03}}], "between_neutral_defects_in_HSE06": {"binding_eV": {"HSE06": 0.03}, "with_their_carriers_in_the_crystal": []}, "further_apart_in_r2SCAN": {"charge": -1, "about": "Some pairings beyond nearest neighbours, on the nearest pair's kinds of site, each relaxed once at its spin, with no search. A negative energy means that it's bound more strongly.", "pairings": [{"sites_apart_Å": 4.5, "energy_above_the_nearest_pair_eV": {"r2SCAN": 0.02}}, {"sites_apart_Å": 4.5, "energy_above_the_nearest_pair_eV": {"r2SCAN": 0.03}}]}}, "stable_charges_in_HSE06": [0, -1], "charge_transition_levels": [{"transition": "(0/-1)", "above_valence_band_eV": {"HSE06": 0.34, "r2SCAN": 0.17, "r2SCAN_in_the_large_cell": 0.18}, "below_conduction_band_in_HSE06_eV": 2.86}], "parts_alone": {"Sc_Ga": {"stable_charges_in_HSE06": [0], "charge_transition_levels": []}, "Zn_Ga": {"stable_charges_in_HSE06": [0, -1], "charge_transition_levels": [{"transition": "(0/-1)", "above_valence_band_eV": {"HSE06": 0.34, "r2SCAN": 0.2, "r2SCAN_in_the_large_cell": 0.19}, "below_conduction_band_in_HSE06_eV": 2.86}]}}, "states": [{"method": "HSE06", "charge": 1, "stable_for_fermi_levels_eV": null, "net_spin_μB": 2, "structure": "One Zn lies on a 4-fold site of Ga, with 4 N at 1.95 to 2.17 Å. One Sc lies on a 4-fold site of Ga, with 4 N at 2.05 to 2.07 Å. Those two atoms are 3.12 Å apart. Its largest moments, in μB, are 0.56 on N, 0.19 on N, 0.15 on N and 0.13 on N.", "energy_eV": {"HSE06": 2113.253}, "of_which_Kumagai_Oba_correction_eV": 0.127}, {"method": "HSE06", "charge": 0, "stable_for_fermi_levels_eV": [0.0, 0.34], "net_spin_μB": 1, "structure": "One Sc lies on a 4-fold site of Ga, with 4 N at 2.06 Å. One Zn lies on a 4-fold site of Ga, with 4 N at 1.97 to 2.22 Å. Those two atoms are 3.11 Å apart. Its largest moments, in μB, are 0.59 on N.", "energy_eV": {"HSE06": 2113.139}, "of_which_Kumagai_Oba_correction_eV": 0, "nearest_atoms": ["Sc -0.80 0.46 -1.25", "Zn 0.80 -0.46 1.25", "N -0.86 0.49 0.81", "N 2.45 0.50 0.72", "N 0.79 -2.37 0.71", "N -0.80 2.41 -1.90", "N -2.49 -0.51 -1.90", "N 0.89 -0.51 -1.89", "N 0.78 -0.45 3.46"], "next_state_found": {"method": "HSE06", "higher_by_eV": {"HSE06": 0.03}, "net_spin_μB": 1, "structure": "One Sc lies on a 4-fold site of Ga, with 4 N at 2.03 to 2.06 Å. One Zn lies on a 4-fold site of Ga, with 4 N at 1.98 to 2.19 Å. Those two atoms are 3.22 Å apart. Its largest moments, in μB, are 0.55 on N."}}, {"method": "HSE06", "charge": -1, "stable_for_fermi_levels_eV": [0.34, 3.2], "net_spin_μB": 0, "structure": "One Sc lies on a 4-fold site of Ga, with 4 N at 2.02 to 2.07 Å. One Zn lies on a 4-fold site of Ga, with 4 N at 2.02 to 2.03 Å. Those two atoms are 3.20 Å apart.", "energy_eV": {"HSE06": 2113.477}, "of_which_Kumagai_Oba_correction_eV": 0.146, "nearest_atoms": ["Sc -0.79 0.46 -1.31", "Zn 0.79 -0.46 1.31", "N -0.88 0.51 0.71", "N 0.79 -0.45 3.34", "N 2.44 0.50 0.63", "N 0.79 -2.37 0.63", "N 0.90 -0.52 -1.97", "N -0.80 2.42 -1.96", "N -2.50 -0.51 -1.97"]}], "search": {"charges_tried": [-3, -2, -1, 0, 1, 2, 3], "r2SCAN_relaxations_in_the_small_cell": 315, "r2SCAN_relaxations_in_the_main_cell": 11, "HSE06_relaxations": 11}, "host_crystal": {"lattice": "relaxed in r²SCAN", "primitive_cell_Å": ["3.1830 0.0000 0.0000", "-1.5915 2.7566 0.0000", "0.0000 0.0000 5.1833"], "atoms_Å": ["Ga 0.0000 1.8377 0.0001", "Ga 1.5915 0.9189 2.5917", "N 0.0000 1.8377 1.9530", "N 1.5915 0.9189 4.5447"], "static_permittivity_in_r2SCAN_xx_yy_zz": [9.6, 9.6, 10.6], "supercells": {"small": {"atoms": 72, "nearest_image_Å": 9.9}, "main": {"atoms": 156, "nearest_image_Å": 12.6, "matrix": [[3, -1, 1], [-2, -3, 2], [1, -2, -2]], "k_point": [0.23, 0.27, 0.25]}, "large": {"atoms": 312, "nearest_image_Å": 16.4}}}, "run_times": ["search of many r²SCAN relaxations, four at a time, in the small cell, 10 runs (72 atoms): 414 to 1,985 s each on 16 vCPUs (AMD EPYC).", "r²SCAN relaxation, in the main cell, 16 runs: 49 to 190 s each on 8 vCPUs (AMD EPYC).", "HSE06 band edges, in the primitive cell (4 atoms): 11 s on 32 vCPUs (AMD EPYC).", "r²SCAN band edges, in the primitive cell, 2 runs (4 atoms): 6 to 9 s each on 32 vCPUs (AMD EPYC).", "HSE06 relaxation, in the main cell, 12 runs: 6 to 29 s each on one H100.", "r²SCAN relaxation, in the large cell: 58 s on 32 vCPUs (AMD EPYC).", "r²SCAN relaxation, in the large cell, 3 runs: 7 to 10 s each on one H100."]}